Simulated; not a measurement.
{"material": "amorphous B₀.₇La₀.₃O₁.₅ on monolayer WSe₂", "family": "amorphous insulators on monolayer channels", "design": {"channel": "WSe2", "host": "B", "guest": "La", "share": 0.3, "nitrogen": 0}, "what": "one cell of amorphous B₀.₇La₀.₃O₁.₅", "formula": "La14B32O69", "method": "Quenched from the melt with the learned potential PET-MAD, which also gave the vibrations, and relaxed with its cell in r²SCAN (our DFT code). The gap with vibrations is from one snapshot, so its difference from the gap at rest is noisy. A gap is at Γ. It passes over one filled level for every 20 anions, and up to as many empty ones that are spread over fewer than ten atoms. The optical permittivity is from r²SCAN in VASP.", "check_against_measurements": {"summary": "This method failed its check, against 20 barriers for holes by photoemission on MoS₂ and WS₂ of one or more layers. A change of insulator was 1.31 eV off (root mean square), where 0.5 was allowed and predicting no change gives 1.28. The values were 1.0 eV off, and the worst, one each of TiO₂ and ZnO, 2.5 eV. Three changes of channel on silica were 0.95 eV off, against 0.57. Six conduction edges by internal photoemission were from 0.4 eV too low to 1.4 eV too high. These figures are from before hydrogen was tethered to the anions in the melt. The channel's gap, which the barrier for electrons subtracts, is unchecked, as are the density, the permittivity and the bonds.", "properties": {}}, "caveats": ["By our own rule, a cell is partly crystallised if its cations' strongest Bragg peak is over half a perfect crystal's. Glassy ones have 0.15 to 0.4 of it, and some lie between.", "The hybrid's gaps of these glasses can miss those of real films by about 2 eV either way. Silica's is 9.9 eV against a measured 8.9 (Afanas'ev and Stesmans, 2000)."], "quench_ps": 14.7, "partly_crystallised": false, "density_g_cm3": 3.613, "optical_permittivity_zz": 2.829, "gap_ev": {"r2scan": 4.996, "hse06": 6.072, "dielectric_dependent_pbe0": 7.787, "dielectric_dependent_pbe0_with_vibrations": 7.573}, "cations": {"B": {"anions_around": 2.969, "median_bond_angstrom": 1.378}, "La": {"anions_around": 7.571, "median_bond_angstrom": 2.495}}, "largest_force_left_ev_angstrom": 0.057, "structure_from_learned_potential": {"lattice_angstrom": [[11.613, 0.0, 0.0], [0.0, 11.613, 0.0], [0.0, 0.0, 11.613]], "sites_fractional": [["La", 0.9198, 0.2034, 0.3104], ["B", 0.4295, 0.1295, 0.9496], ["B", 0.1218, 0.4645, 0.8167], ["B", 0.6033, 0.8049, 0.7654], ["B", 0.5089, 0.9273, 0.9734], ["O", 0.0969, 0.0907, 0.3304], ["O", 0.4683, 0.2881, 0.5431], ["O", 0.5167, 0.0522, 0.9623], ["B", 0.7385, 0.5942, 0.577], ["La", 0.3168, 0.7084, 0.8775], ["O", 0.3594, 0.4482, 0.4682], ["O", 0.0132, 0.0394, 0.1554], ["B", 0.2417, 0.9461, 0.7316], ["O", 0.3375, 0.2331, 0.2031], ["O", 0.3627, 0.9453, 0.3694], ["O", 0.3172, 0.3832, 0.6515], ["O", 0.3368, 0.1366, 0.021], ["O", 0.6916, 0.6306, 0.9352], ["O", 0.3944, 0.4224, 0.0272], ["B", 0.2076, 0.7429, 0.3446], ["O", 0.7537, 0.3326, 0.3934], ["B", 0.01, 0.6453, 0.8505], ["B", 0.4855, 0.4912, 0.0255], ["B", 0.5775, 0.3297, 0.0656], ["O", 0.0702, 0.1368, 0.8706], ["O", 0.1029, 0.1842, 0.6065], ["La", 0.8096, 0.8032, 0.9625], ["O", 0.9891, 0.9149, 0.9891], ["O", 0.2089, 0.7954, 0.0542], ["B", 0.956, 0.1303, 0.8631], ["O", 0.3327, 0.6836, 0.6778], ["B", 0.345, 0.4249, 0.3546], ["B", 0.7748, 0.4368, 0.3665], ["O", 0.2415, 0.9409, 0.6136], ["O", 0.9393, 0.6787, 0.1549], ["O", 0.215, 0.0677, 0.1617], ["O", 0.7279, 0.8484, 0.2975], ["La", 0.7433, 0.4419, 0.8539], ["O", 0.7251, 0.1009, 0.6488], ["La", 0.1858, 0.9739, 0.9669], ["O", 0.8902, 0.9026, 0.4067], ["B", 0.7979, 0.1521, 0.7276], ["O", 0.4882, 0.5979, 0.9715], ["B", 0.5812, 0.653, 0.9158], ["B", 0.946, 0.9673, 0.0833], ["O", 0.7992, 0.5382, 0.3421], ["O", 0.5517, 0.8632, 0.6807], ["O", 0.2272, 0.6962, 0.2373], ["O", 0.7847, 0.6865, 0.5436], ["B", 0.1176, 0.4436, 0.3433], ["B", 0.9874, 0.7606, 0.6647], ["O", 0.4376, 0.3863, 0.2895], ["O", 0.9459, 0.3266, 0.5988], ["O", 0.2776, 0.7078, 0.4335], ["O", 0.69, 0.503, 0.6115], ["O", 0.5405, 0.7223, 0.8285], ["B", 0.5351, 0.2836, 0.8624], ["La", 0.2262, 0.2324, 0.7567], ["O", 0.2296, 0.596, 0.0603], ["O", 0.7747, 0.2619, 0.7586], ["O", 0.9334, 0.1481, 0.5033], ["O", 0.0374, 0.688, 0.5896], ["O", 0.4388, 0.2132, 0.8634], ["O", 0.1118, 0.8099, 0.3659], ["O", 0.2817, 0.0427, 0.7876], ["La", 0.0747, 0.9768, 0.5006], ["O", 0.5409, 0.9132, 0.2656], ["O", 0.5893, 0.4479, 0.0685], ["B", 0.9729, 0.4066, 0.6818], ["B", 0.6175, 0.8656, 0.3438], ["B", 0.3858, 0.367, 0.5599], ["O", 0.1103, 0.5847, 0.8247], ["O", 0.9786, 0.2906, 0.0797], ["O", 0.8308, 0.4178, 0.0245], ["O", 0.2399, 0.4409, 0.3046], ["O", 0.6131, 0.885, 0.0095], ["O", 0.719, 0.8219, 0.7834], ["B", 0.4303, 0.9665, 0.2824], ["B", 0.9706, 0.6064, 0.0745], ["B", 0.2187, 0.699, 0.1189], ["La", 0.211, 0.5752, 0.5784], ["O", 0.9493, 0.8676, 0.6357], ["O", 0.9559, 0.6361, 0.9562], ["O", 0.5376, 0.2637, 0.1565], ["La", 0.7492, 0.905, 0.5959], ["O", 0.9645, 0.7274, 0.7821], ["O", 0.8968, 0.0957, 0.7643], ["O", 0.8326, 0.9521, 0.1073], ["O", 0.1994, 0.8578, 0.7987], ["O", 0.8809, 0.1536, 0.9545], ["O", 0.083, 0.5341, 0.4064], ["O", 0.4086, 0.8769, 0.9519], ["B", 0.3299, 0.1173, 0.1513], ["B", 0.4364, 0.2943, 0.2167], ["B", 0.9349, 0.4022, 0.0657], ["La", 0.6585, 0.0475, 0.1385], ["O", 0.0096, 0.4919, 0.0931], ["O", 0.7674, 0.0483, 0.3234], ["O", 0.4205, 0.0444, 0.1907], ["O", 0.1704, 0.3961, 0.8929], ["O", 0.8035, 0.1994, 0.1355], ["O", 0.9017, 0.474, 0.7399], ["O", 0.0921, 0.4157, 0.7095], ["B", 0.114, 0.0622, 0.2209], ["B", 0.9974, 0.2188, 0.572], ["O", 0.5629, 0.3546, 0.7784], ["O", 0.6068, 0.2755, 0.9637], ["B", 0.8015, 0.9376, 0.3391], ["La", 0.6547, 0.2892, 0.5878], ["B", 0.8842, 0.2139, 0.0541], ["La", 0.2077, 0.4022, 0.0948], ["La", 0.3995, 0.8306, 0.5412], ["La", 0.9447, 0.6916, 0.3739], ["O", 0.5952, 0.8501, 0.4548], ["O", 0.0564, 0.3567, 0.3004]]}, "structure_after_r2scan": {"lattice_angstrom": [[11.484, -0.205, -0.025], [-0.205, 11.668, 0.154], [-0.025, 0.154, 11.647]], "sites_fractional": [["La", 0.9156, 0.187, 0.3308], ["B", 0.4343, 0.1268, 0.9465], ["B", 0.1127, 0.4559, 0.8064], ["B", 0.6146, 0.8205, 0.7623], ["B", 0.5115, 0.9252, 0.9723], ["O", 0.1097, 0.0981, 0.3322], ["O", 0.4628, 0.3094, 0.5493], ["O", 0.5198, 0.0495, 0.9584], ["B", 0.7333, 0.6092, 0.5667], ["La", 0.3219, 0.7058, 0.8701], ["O", 0.3278, 0.4418, 0.4613], ["O", 0.008, 0.0428, 0.1697], ["B", 0.2509, 0.9476, 0.7302], ["O", 0.3337, 0.2276, 0.1991], ["O", 0.3639, 0.9471, 0.3714], ["O", 0.3105, 0.3982, 0.6545], ["O", 0.3418, 0.1328, 0.0189], ["O", 0.6972, 0.6333, 0.9234], ["O", 0.4014, 0.4141, 0.0123], ["B", 0.2142, 0.7413, 0.3323], ["O", 0.7533, 0.3253, 0.4124], ["B", 0.0103, 0.6418, 0.8376], ["B", 0.4908, 0.49, 0.0135], ["B", 0.5766, 0.3367, 0.0778], ["O", 0.073, 0.1388, 0.8746], ["O", 0.108, 0.168, 0.6093], ["La", 0.8144, 0.8056, 0.9668], ["O", 0.9922, 0.9236, 0.0004], ["O", 0.2006, 0.7807, 0.0432], ["B", 0.9567, 0.1338, 0.8736], ["O", 0.3329, 0.6837, 0.6729], ["B", 0.3158, 0.4208, 0.3481], ["B", 0.7777, 0.4273, 0.3766], ["O", 0.2587, 0.943, 0.613], ["O", 0.9276, 0.6789, 0.1352], ["O", 0.2152, 0.059, 0.1589], ["O", 0.727, 0.8362, 0.2959], ["La", 0.7547, 0.4453, 0.8677], ["O", 0.7209, 0.1163, 0.6553], ["La", 0.1921, 0.9655, 0.9653], ["O", 0.9013, 0.8996, 0.389], ["B", 0.7883, 0.1583, 0.7441], ["O", 0.4921, 0.5951, 0.9555], ["B", 0.5862, 0.6554, 0.9028], ["B", 0.9458, 0.9725, 0.0927], ["O", 0.7972, 0.5293, 0.346], ["O", 0.5627, 0.8803, 0.6786], ["O", 0.2492, 0.6954, 0.2303], ["O", 0.7917, 0.6983, 0.5364], ["B", 0.0913, 0.4456, 0.3466], ["B", 0.9924, 0.7735, 0.6589], ["O", 0.4109, 0.3932, 0.2825], ["O", 0.9352, 0.2862, 0.6071], ["O", 0.2772, 0.7141, 0.4299], ["O", 0.6732, 0.5217, 0.5989], ["O", 0.5477, 0.7334, 0.8222], ["B", 0.5366, 0.2927, 0.8768], ["La", 0.228, 0.2317, 0.7545], ["O", 0.2544, 0.5915, 0.0589], ["O", 0.7585, 0.2592, 0.7872], ["O", 0.935, 0.1053, 0.5186], ["O", 0.0454, 0.7147, 0.5772], ["O", 0.4466, 0.2129, 0.8607], ["O", 0.1155, 0.8041, 0.3399], ["O", 0.2862, 0.0445, 0.7877], ["La", 0.0959, 0.9577, 0.4888], ["O", 0.5401, 0.9088, 0.2655], ["O", 0.5921, 0.4546, 0.0679], ["B", 0.9599, 0.38, 0.6738], ["B", 0.6186, 0.8622, 0.3435], ["B", 0.3733, 0.3786, 0.5601], ["O", 0.1031, 0.5762, 0.8054], ["O", 0.9891, 0.2963, 0.0891], ["O", 0.8365, 0.4189, 0.0411], ["O", 0.2085, 0.4289, 0.2975], ["O", 0.6163, 0.8861, 0.0095], ["O", 0.7308, 0.839, 0.7835], ["B", 0.4324, 0.9651, 0.2832], ["B", 0.9688, 0.6051, 0.0645], ["B", 0.2313, 0.6925, 0.1132], ["La", 0.2016, 0.5818, 0.5734], ["O", 0.9578, 0.8821, 0.6384], ["O", 0.9564, 0.6254, 0.9431], ["O", 0.538, 0.2773, 0.1753], ["La", 0.765, 0.932, 0.5931], ["O", 0.9681, 0.7274, 0.7722], ["O", 0.8883, 0.1017, 0.779], ["O", 0.8306, 0.951, 0.1124], ["O", 0.206, 0.8565, 0.7956], ["O", 0.8883, 0.1566, 0.969], ["O", 0.0751, 0.5448, 0.3998], ["O", 0.4087, 0.8731, 0.9533], ["B", 0.3315, 0.1133, 0.1491], ["B", 0.4281, 0.2977, 0.2203], ["B", 0.9434, 0.4052, 0.0784], ["La", 0.6588, 0.0492, 0.136], ["O", 0.0194, 0.4992, 0.0971], ["O", 0.7584, 0.0348, 0.3294], ["O", 0.4242, 0.0441, 0.1904], ["O", 0.166, 0.3962, 0.8868], ["O", 0.8119, 0.1979, 0.1486], ["O", 0.8825, 0.4518, 0.7114], ["O", 0.0782, 0.3992, 0.7064], ["B", 0.1167, 0.0649, 0.2238], ["B", 0.9956, 0.1844, 0.5832], ["O", 0.5651, 0.3768, 0.8026], ["O", 0.6011, 0.2744, 0.9824], ["B", 0.802, 0.9274, 0.3333], ["La", 0.6493, 0.3081, 0.6086], ["B", 0.894, 0.2156, 0.0676], ["La", 0.2163, 0.4015, 0.0844], ["La", 0.4109, 0.8295, 0.5417], ["La", 0.9359, 0.6947, 0.3572], ["O", 0.6029, 0.855, 0.4561], ["O", 0.0139, 0.3609, 0.3291]]}, "run_times": ["r²SCAN and HSE06 on the channel in our DFT code, 2 runs (3 to 12 atoms): 24 to 45 s each on 16 vCPUs (AMD EPYC, Intel Xeon).", "melt, quench and vibrations of the glass with PET-MAD, 6 runs (115 atoms): 2,564 to 2,788 s each on 4 vCPUs (AMD EPYC).", "r²SCAN relaxation of the glass in our DFT code, 6 runs (115 atoms): 233 to 749 s each on 16 vCPUs (AMD EPYC).", "levels of the glass in our DFT code, once with HSE06 and twice with dielectric-dependent PBE0, 6 runs (115 atoms): 263 to 948 s each on 16 vCPUs (AMD EPYC, Intel Xeon).", "melt and quench of the film with PET-MAD, 16 runs (147 atoms): 2,411 to 3,089 s each on 4 vCPUs (AMD EPYC).", "relaxation of the sheet on the film with PET-MAD and D3, 16 runs (183 atoms): 415 to 739 s each on 4 vCPUs (AMD EPYC).", "r²SCAN+rVV10 relaxation of the stack in our DFT code, 16 runs (183 atoms): 76 to 324 s each on 16 vCPUs (AMD EPYC, Intel Xeon)."]}